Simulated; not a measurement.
{"formula": "GaSb", "space_group": "F-43m", "property": "the elastic constants, and the bulk, shear and Young's moduli", "method": {"name": "small strains, starting from the crystal as relaxed in revPBE", "program": "our DFT code", "run_in": "revPBE", "as_run": ["Our DFT code strained the relaxed crystal, in revPBE."], "in_general": "The cell is strained slightly along each independent direction, its atoms are relaxed, and the elastic constants are read from the stresses, in the ground state's own method and magnetic order. The moduli are Hill's means for a dense polycrystal at 0 K. They say how a perfect crystal gives at first, and nothing of when it yields or breaks. Our DFT code, VASP or ABINIT gives the forces and stresses, and our own scripts fit the constants to them. Outside our DFT code they also relax the atoms, and they correct VASP's stress for its cutoff."}, "notes": ["Our DFT code strained the relaxed crystal, in revPBE."], "structure": {"cell": {"a": 6.264}, "sites": [["Ga", "4a", 0, 0, 0], ["Sb", "4c", 0.25, 0.25, 0.25]], "relaxed_in": "revPBE", "starting_structure": "a calculated one from the Materials Project"}, "values": {"bulk_modulus_in_GPa": 41, "shear_modulus_in_GPa": 28, "Young's_modulus_in_GPa": 69}, "notes_on_the_results": {"notes": ["Elastic constants in GPa (atoms relaxed under strains of about 2%): C₁₁ = 68.4, C₁₂ = 27.8, C₄₄ = 35.6.", "A polycrystal, by Hill's mean: bulk modulus 41.3 GPa, shear modulus 28.4 GPa, Young's modulus 69.4 GPa, Poisson's ratio 0.22."]}, "run_times": {"this_calculation": ["Our DFT code, revPBE relaxation in a fixed cell for the elastic constants, 2 runs (2 atoms, 19×19×19 k-mesh, 3 steps): 19 to 24 s each on 16 vCPUs (Intel Xeon)."]}}